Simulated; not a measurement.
{"formula": "C2H3O7PU", "space_group": "P2_1/c", "property": "effective masses", "method": {"name": "r²SCAN+rVV10 without spin–orbit coupling or phonons, as the bare bands' conductivity masses, averaged over each edge's carriers at 300 K", "program": "The DFT code and BoltzTraP2 26.3.1"}, "notes": ["The layers lie in the ab plane.", "A carrier's mass is the harmonic mean over directions.", "The distance to the next band is the least at one k-point, among the states within 0.1 eV of the edge.", "A density-of-states mass gives the effective density of states at 300 K, and can lie under the conductivity mass where a band isn't parabolic.", "Values are capped at 50 mₑ. A heavier mass is only rough, and the interpolation's noise can make it far too light.", "In reality an actinide's 5f bands are much changed by spin–orbit coupling and by correlation, which are left out, so the figures for any edge that is made of them are only a rough guide.", "Coordinates of k are in the reciprocal axes of the conventional cell.", "The remaining notes are on the crystal's structure and ground state.", "Where empty 5f levels set the gap, that in r²SCAN+rVV10 can be far narrower than a hybrid functional's, and we haven't tested it against measurement.", "With spin–orbit coupling a gap in r²SCAN+rVV10 is usually too narrow, so it needn't be nearer the real one than the gap without."], "caution": "Some of these results are doubtful; see the notes after them.", "values": {"electron_mass_mₑ": 7.5, "electron_masses_by_direction_mₑ": {"along b": 3.5, "along a": 8.8, "normal to the ab plane": "over 50"}, "electron_mass_within_layers_mₑ": 5.0, "electron_density_of_states_mass_mₑ": 9.0, "effective_density_of_conduction_states_at_300_K_per_cm3": 6.8e+20, "conduction_bottom_at": "Γ", "distance_to_the_next_conduction_band_eV": 0.0, "hole_mass_mₑ": 44, "hole_masses_by_direction_mₑ": {"along b": 21, "along [10−1]": "over 50", "at 22° from the normal to the bc plane": "over 50"}, "hole_mass_within_layers_mₑ": 35, "hole_density_of_states_mass_mₑ": 22, "effective_density_of_valence_states_at_300_K_per_cm3": 2.6e+21, "valence_top_at": "zone-boundary point k = (0.5, 0.5, −0.5)", "distance_to_the_next_valence_band_eV": 0.0}, "structure": {"cell": {"a": 6.679, "b": 7.118, "c": 13.97, "beta": 103.78}, "sites": [["U", "4e", 0.1452, 0.1681, 0.2375], ["H", "4e", 0.1077, 0.6228, 0.0441], ["H", "4e", 0.3433, 0.4967, 0.0683], ["H", "4e", 0.5007, 0.6293, 0.4422], ["C", "4e", 0.2717, 0.6294, 0.0812], ["C", "4e", 0.3658, 0.7084, 0.539], ["P", "4e", 0.2924, 0.6674, 0.2105], ["O", "4e", 0.0535, 0.2036, 0.1092], ["O", "4e", 0.1552, 0.6651, 0.7247], ["O", "4e", 0.1877, 0.5017, 0.2508], ["O", "4e", 0.2258, 0.1392, 0.3668], ["O", "4e", 0.379, 0.5533, 0.5787], ["O", "4e", 0.4301, 0.7547, 0.9599], ["O", "4e", 0.4846, 0.1957, 0.2362]], "relaxed_in": "r²SCAN+rVV10", "starting_structure": "a measured one from the Crystallography Open Database"}, "ground_state": {"method": "r²SCAN+rVV10", "program": "dft", "energy_above_hull_meV_per_atom": 128, "magnetic_order": "none"}, "notes_on_the_results": {"notes": ["Electrons, whose edge lies at Γ: 3.47 mₑ along b, 8.81 along a and 13000 normal to the ab plane, with a harmonic mean of 7.46. Within the layers the mass runs from 3.47 mₑ along b to 8.81 along a, with a harmonic mean of 4.97. Their density-of-states mass, with all bands and valleys, is 9.02 mₑ. Two bands meet at the edge, to within 5 meV.", "Holes, whose edge lies at the zone-boundary point k = (0.5, 0.5, −0.5): 20.8 mₑ along b, 76 along [10−1] and 150 at 22° from the normal to the bc plane, with a harmonic mean of 44.1. Within the layers the mass runs from 20.8 mₑ along b to 110 along a, with a harmonic mean of 35.0, or 29.3 with the heavier counted as 50. Their density-of-states mass, with all bands and valleys, is 21.8 mₑ. Two bands meet at the edge, to within 5 meV.", "With spin–orbit coupling the conduction bottom is at a point near k = (0.08, 0, −0.42), so the electrons' masses may differ from these.", "The gap of these bands, 2.44 eV, is well under HSE06's with spin–orbit coupling, 4.12, so their edges may be other states than the real ones, or have other shapes.", "The remaining notes are on the crystal's structure and ground state.", "The ground state's band edges weren't searched for again with spin–orbit coupling, so its gap with that may be too wide."], "on_the_method": {"known_error": "We have no test on bands as narrow as its electrons' and holes', whose masses depend strongly on the functional, and whose real carriers often hop as small polarons."}}, "run_times": {"this_property": ["r²SCAN+rVV10 single point with band energies, 5 runs (56 atoms, 16 k-points): from 11 s (bands at 1 k-point) to 97 s (bands at 320 k-points) on 16 vCPUs (AMD EPYC), summing to 4.0 min.", "BoltzTraP2, band interpolation and Boltzmann transport (56 atoms, 24 bands, 139 irreducible k-points): 6 s on 4 vCPUs (AMD EPYC).", "Together these used 65 vCPU-minutes."]}}